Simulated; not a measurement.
{"formula": "RhAsP", "space_group": "P2_1/c", "property": "Seebeck coefficient against doping and temperature", "of": {"carriers": "electrons"}, "method": {"name": "Boltzmann equation at a constant relaxation time, on HSE06's bands with spin–orbit coupling, as our own script fitted them to its levels and r²SCAN's", "program": "The DFT code and BoltzTraP2 26.3.1", "known_error": "In our tests on 16 doped crystals with gaps under 1 eV in r²SCAN, it missed 66 measured coefficients by 20 μV/K in the median, and nine in ten by under 70."}, "notes": ["BoltzTraP2 interpolated the bands from 781 k-points that symmetry leaves distinct, and misses further points near the edges by about 2 meV.", "Each mass is that of one parabolic band with as many electrons and the same conductivity or Seebeck coefficient. Those are of the electrons alone, and count the undoped crystal's own among them.", "The values without an axis are for grains of all orientations side by side. In so low a symmetry the axes are the conductivity's principal ones, which are found anew at each doping and temperature.", "While one sign of carrier conducts, the coefficient depends on how the relaxation time changes with energy, and not on its length. The second set of values has scattering in proportion to the density of states, which in doped crystals missed measurements by more, nearly always falling short, and sometimes had the wrong sign.", "Doping only moves the Fermi level in the static crystal's bands, which is crude at 10²¹ per cm³. Phonon drag and polarons are left out, and whether the crystal can be so doped or so heated isn't calculated."], "caution": "Some of these results are doubtful; see the notes after them.", "structure": {"cell": {"a": 5.943, "b": 5.95, "c": 5.999, "beta": 112.81}, "sites": [["Rh", "4e", 0.2179, 0.0088, 0.208], ["As", "4e", 0.3407, 0.6222, 0.1376], ["P", "4e", 0.1587, 0.1281, 0.8199]], "relaxed_in": "r²SCAN", "starting_structure": "a calculated one, made by putting other elements into a structure from the Materials Project or the Crystallography Open Database and relaxing it with the learned potential PET-OMat"}, "values": {"net_doping_per_cm3": [1e+18, 1e+19, 1e+20, 1e+21], "seebeck_coefficient_microvolt_per_K": {"300 K": [-706, -508, -311, -128], "600 K": [-764, -579, -381, -186], "900 K": [120, -527, -413, -215]}, "seebeck_coefficient_with_scattering_by_density_of_states_microvolt_per_K": {"300 K": [-666, -469, -277, -114], "600 K": [-607, -560, -365, -176], "900 K": [490, -86, -397, -211]}, "seebeck_coefficient_by_axis_microvolt_per_K": {"best conducting": {"300 K": [-698, -500, -303, -117], "600 K": [-763, -568, -370, -175], "900 K": [237, -572, -402, -204]}, "second": {"300 K": [-726, -527, -331, -146], "600 K": [-771, -596, -397, -198], "900 K": [314, -490, -422, -223]}, "third": {"300 K": [-707, -509, -314, -136], "600 K": [-760, -591, -394, -200], "900 K": [-256, -465, -428, -232]}}, "conductivity_over_relaxation_time_1e18_per_ohm_m_s": {"300 K": [0.024, 0.24, 2.3, 23], "600 K": [0.023, 0.23, 2.3, 23], "900 K": [0.12, 0.25, 2.3, 22]}, "conductivity_over_relaxation_time_by_axis_1e18_per_ohm_m_s": {"best conducting": {"300 K": [0.043, 0.43, 4.3, 40], "600 K": [0.039, 0.39, 3.9, 37], "900 K": [0.15, 0.37, 3.6, 35]}, "second": {"300 K": [0.016, 0.16, 1.6, 18], "600 K": [0.019, 0.18, 1.9, 19], "900 K": [0.11, 0.22, 1.9, 20]}, "third": {"300 K": [0.012, 0.12, 1.2, 12], "600 K": [0.012, 0.12, 1.2, 13], "900 K": [0.1, 0.15, 1.3, 13]}}, "undoped_seebeck_coefficient_microvolt_per_K": {"600 K": 415, "900 K": 291}, "undoped_seebeck_coefficient_with_scattering_by_density_of_states_microvolt_per_K": {"600 K": 744, "900 K": 495}, "undoped_seebeck_coefficient_by_axis_microvolt_per_K": {"best conducting": {"600 K": 559, "900 K": 381}, "second": {"600 K": 619, "900 K": 423}, "third": {"600 K": -171, "900 K": -64}}, "undoped_conductivity_over_relaxation_time_1e18_per_ohm_m_s": {"600 K": 0.0047, "900 K": 0.14}, "undoped_conductivity_over_relaxation_time_by_axis_1e18_per_ohm_m_s": {"best conducting": {"600 K": 0.0061, "900 K": 0.18}, "second": {"600 K": 0.0048, "900 K": 0.14}, "third": {"600 K": 0.0032, "900 K": 0.098}}, "undoped_carriers_of_each_sign_per_cm3": {"600 K": 4.5e+16, "900 K": 1.4e+18}, "fermi_level_above_the_conduction_band_bottom_eV": {"300 K": [-0.15, -0.09, -0.03, 0.06], "600 K": [-0.35, -0.23, -0.11, 0.04], "900 K": [-0.51, -0.38, -0.2, 0.0]}, "conductivity_mass_in_electron_masses": {"300 K": [1.2, 1.2, 1.2, 1.2], "600 K": [1.2, 1.2, 1.2, 1.2], "900 K": [1.2, 1.2, 1.2, 1.3]}, "seebeck_mass_in_electron_masses": {"300 K": [5.2, 5.2, 5.2, 4.9], "600 K": [4.5, 4.5, 4.5, 4.2], "900 K": [3.9, 3.9, 3.9, 3.7]}, "highest_power_factor_over_relaxation_time_1e10_W_per_m_K2_s": {"300 K": 39, "600 K": 80, "900 K": 100}, "doping_at_that_power_factor_per_cm3": {"300 K": 7e+20, "600 K": 1e+21, "900 K": 1e+21}, "seebeck_coefficient_at_that_power_factor_microvolt_per_K": {"300 K": -150, "600 K": -186, "900 K": -215}, "gap_of_these_bands_eV": 0.87}, "ground_state": {"method": "r²SCAN", "program": "dft", "energy_above_hull_meV_per_atom": 0, "magnetic_order": "none"}, "notes_on_the_results": {"notes": ["The bands are r²SCAN's, corrected by a fit to HSE06's own levels at 52 k-points. Near the edges the fit misses a point that is left out of it by about 7 meV, on average.", "The bands have a gap of 0.87 eV, against a gap of 0.60 eV in r²SCAN with spin–orbit coupling. HSE06 was made self-consistent on a thin k-mesh, which can widen a narrow gap by about 0.05 eV.", "Within 0.3 eV of their bottom, the conduction bands have minima at a point near k = (0.17, 0.38, 0.21) (2 valleys), at a point near k = (0.06, 0, 0.14) (2 valleys, 0.01 eV higher), at the zone-boundary point k = (0.5, 0.5, −0.5) (one valley, 0.05 eV higher), at a point near k = (0.21, 0.5, 0.22) (2 valleys, 0.05 eV higher) and further off at other points. Here k is in the reciprocal axes of the conventional cell. Valleys with a barrier of under 15 meV between them count as one.", "The undoped crystal's own electrons and holes change the coefficient by 10 μV/K or more up to 10¹⁸ per cm³ at 600 K and up to 10¹⁹ at 900 K, and the second set's often at heavier doping and lower temperature too. Those values, of which some even have their sign reversed, hang on the gap, and on giving electrons and holes the same relaxation time.", "The undoped values hang on the gap, and the coefficient above all on the assumption that electrons and holes have the same relaxation time. At 600 K they hold only for a perfect crystal, since a real one's defects can outnumber so few carriers. At 300 K the gap is too wide for the sums to give them.", "The highest power factor is sought among the dopings of 10¹⁷ to 10²¹ per cm³ that give the coefficient the carriers' own sign, and leave the Fermi level within 0.5 eV of the gap. At 600 and 900 K it is still rising at one of those limits.", "The remaining notes are on the crystal's structure and ground state.", "At its size, the gap in r²SCAN is typically 20 to 40% too narrow, by our tests, and can be under half the real one."]}, "run_times": {"this_property": ["r²SCAN+SOC single point with band energies, 13 runs (12 atoms, 96 k-points): from 13 s (bands at 10 k-points) to 37 s (bands at 90 k-points) on 16 vCPUs (AMD EPYC), summing to 6.3 min.", "Gaussian-process model of a hybrid's correction to the bands, 4 runs: 2 to 3 s each on 4 vCPUs, summing to 10 s.", "HSE06+SOC single point with band energies, 4 runs (12 atoms, 3×3×3 k-mesh, light settings): from 87 s (bands at 9 k-points) to 2.0 min (bands at 12 k-points) on 16 vCPUs (AMD EPYC), summing to 7.0 min.", "BoltzTraP2, band interpolation and Boltzmann transport (12 atoms, 8 bands, 781 irreducible k-points): 26 s on 4 vCPUs (Intel Xeon).", "BoltzTraP2, band interpolation and search for valleys (12 atoms, 8 bands, 781 irreducible k-points): 25 s on 4 vCPUs (Intel Xeon).", "Together these used 3.6 vCPU-hours."]}}